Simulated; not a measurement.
{"series": "O₂ molecules in amorphous In–Ga–Zn oxide (In:Ga:Zn = 3:1:1)", "what_changes": "the site", "about": "These values are gathered from the members' own records, and the series may have further members that aren't given here. A pair of members is compared in the methods that have both. The methods disagree on it if two put it in opposite orders, each by more than any stated margin, and it's otherwise too close to tell if one is within that margin. Signs are counted likewise. A percentage is null where the mean size is within the margin. Agreement between methods doesn't show that they're right.", "quantities": [{"quantity": "the barrier of the lowest hop found at charge 0 (O₂ moves to another place), in eV", "methods_and_checks": ["Plane-wave PAW DFT in our DFT code, in periodic amorphous cells of about 72 metal atoms that a learned potential quenched and r²SCAN relaxed. r²SCAN found the structures, and the hybrids are single points there. DD-PBE0 has 1/ε∞ of exact exchange, and HISS is a double range-separated hybrid. Each site is an O that was chosen beside its cell's widest void. \"HSE06, relaxed\" is no single point, but has each structure converged again in HSE06. At each charge DFT relaxed starting structures about the site. Where a first round of those gave a form of the wanted sort, with an even number of electrons, a learned potential proposed more. The lowest form of that sort was taken, which needn't be the lowest in the cell. Where hops were searched, it then settled, step by step, into any lower minimum that it reaches with its charge kept, either over less than 0.2 eV or, if that minimum is no hop away, by a way no higher than its lowest hop. The film wasn't annealed about it. The two added O stay bonded: as a molecule at 0, a superoxide at −1 and a peroxide at −2. Unlike other even forms, the molecule was relaxed with spin, as a triplet, and has to keep at least 1.4 of its spin of 2 on its own atoms. Two separate added O may lie lower, and so may the charge −4, as two oxide ions. The first starts lay within about 3.5 Å of the chosen O, and were followed wherever they relaxed to. No dispersion correction was added, which would lower a molecule's energy in the film. Its turning and rattling are treated as harmonic vibrations, which is crude in a wide void. A hop moves the defect by over 1.5 Å, or changes which anions are bonded to each other. It keeps its charge all the way, and in r²SCAN has a barrier back of at least 0.15 eV. Ways on which the charge leaves for a band weren't aimed at, and don't count. A hop may only cross the void that it's in, and leaving that can take several times as much, so the lowest doesn't show how mobile it is. It starts beside its cell's widest void, so the barriers to leaving that are probably higher than those between narrower places. Only the triplet's moves to other voids were aimed at, and at most sites only to those in which the molecule has at least 1.6 of its spin. That shuts out narrow voids, and any where it shares its spin with the film's O. A way counts if it keeps 1.4 at every minimum, though it may have less at a saddle. Splitting, or bonding to the film's O as a singlet, may be easier. A hop's barrier is r²SCAN's highest saddle over the start, with no zero-point energy or correction for images. Where it has several, those within 0.1 eV of that one were tested too, and some lower ones, as where its prefactor is large. Its rate adds the waiting time over any of them that lengthens the wait by a quarter or more in some method. An untested one may still be the slowest. A rate is along that one way, and counts no time in any minimum but the start. A hop's end may fall further. A single hop may be undone, so these aren't the activation energies of diffusion. A hop is a site's lowest of its sort in r²SCAN, even where the defect would sooner ionise. A site has no value where none of that sort was converged, and may have none where its search suggests a lower one, so those that have one needn't be typical. Nor has it one in a method in which the hop is shallow, with a filled level at its start or a counted saddle over the conduction edge or within 0.3 eV of it. Of a site's hops that end with the same sort of bonds among anions, only the lowest counts, and none does where a lower way was left unjoined. At 14 sites of seven such defects in two compositions, r²SCAN's search was repeated with about twice the starts and paths. Two, of F and Cl in an O's place, found lower starts and hadn't ended. Of the others' 14 lowest barriers, eight stayed within 0.05 eV, and six fell, by 3 to 23%, so a lower hop is often missed. Converged again in cells four times as large, in r²SCAN at the lower cutoff, 13 barriers moved by 0.06 eV (root mean square; 4% of their mean), and one of them by about 20%. Another, which moves 26 atoms, didn't converge there. At the same structures, 94 r²SCAN barriers, none of them O₂'s, differed in VASP by 0.05 eV (root mean square; 4% of their mean), and the oxide ion's by 9%. Against the RPA at the same structures, 131 barriers of F, Cl, N₂ and the oxide ion differed by 8% in r²SCAN, 4% in HSE06, 5% in DD-PBE0 and 14% in HISS (root mean squares, over their mean of 1.3 eV). These defects' prefactors weren't tested, and nor was the harmonic approximation. We know of no measured barrier or rate that is surely this defect's, so these values are unchecked."], "members": [{"member": "cell 1, site 111", "note": "With electrons at the conduction edge, in some method it may sooner change its charge.", "r²SCAN": 2.56, "HSE06": 2.81, "DD-PBE0": 2.82, "HSE06, relaxed": 2.78}, {"member": "cell 5, site 159", "note": "Its defect led to a lower form of the cell. With electrons at the conduction edge, in some method it may sooner change its charge.", "r²SCAN": 0.8, "HSE06": 0.8, "DD-PBE0": 0.8, "HISS": 0.77, "HSE06, relaxed": 0.8}, {"member": "cell 6, site 88", "note": "With electrons at the conduction edge, in some method it may sooner change its charge.", "r²SCAN": 2.02, "HSE06": 2.17, "DD-PBE0": 2.17, "HISS": 2.22, "HSE06, relaxed": 2.14}], "agreement": {"margin": 0.05, "all methods": {"on_each_member's_sign": {"agree": 3, "disagree": 0}, "on_each_pair's_order": {"agree": 3, "disagree": 0}}, "HSE06 against r²SCAN": {"on_each_member's_sign": {"agree": 3, "disagree": 0}, "on_each_pair's_order": {"agree": 3, "disagree": 0}, "mean_difference": 0.133, "mean_absolute_difference_as_percent_of_the_mean_size": 7.4, "mean_absolute_difference_in_changes_between_members_as_percent_of_their_mean_size": 14.2}, "DD-PBE0 against r²SCAN": {"on_each_member's_sign": {"agree": 3, "disagree": 0}, "on_each_pair's_order": {"agree": 3, "disagree": 0}, "mean_difference": 0.137, "mean_absolute_difference_as_percent_of_the_mean_size": 7.6, "mean_absolute_difference_in_changes_between_members_as_percent_of_their_mean_size": 14.8}, "HSE06, relaxed against r²SCAN": {"on_each_member's_sign": {"agree": 3, "disagree": 0}, "on_each_pair's_order": {"agree": 3, "disagree": 0}, "mean_difference": 0.113, "mean_absolute_difference_as_percent_of_the_mean_size": 6.3, "mean_absolute_difference_in_changes_between_members_as_percent_of_their_mean_size": 12.5}, "HISS against r²SCAN": {"on_each_member's_sign": {"agree": 2, "disagree": 0}, "on_each_pair's_order": {"agree": 1, "disagree": 0}, "mean_difference": 0.085, "mean_absolute_difference_as_percent_of_the_mean_size": 8.2, "mean_absolute_difference_in_changes_between_members_as_percent_of_their_mean_size": 18.9}}}, {"quantity": "the level (0/−2) from the conduction edge, in eV", "methods_and_checks": ["Plane-wave PAW DFT in our DFT code, in periodic amorphous cells of about 72 metal atoms that a learned potential quenched and r²SCAN relaxed. r²SCAN found the structures, and the hybrids are single points there. DD-PBE0 has 1/ε∞ of exact exchange, and HISS is a double range-separated hybrid. Each site is an O that was chosen beside its cell's widest void. \"HSE06, relaxed\" is no single point, but has each structure converged again in HSE06. At each charge DFT relaxed starting structures about the site. Where a first round of those gave a form of the wanted sort, with an even number of electrons, a learned potential proposed more. The lowest form of that sort was taken, which needn't be the lowest in the cell. Where hops were searched, it then settled, step by step, into any lower minimum that it reaches with its charge kept, either over less than 0.2 eV or, if that minimum is no hop away, by a way no higher than its lowest hop. The film wasn't annealed about it. The two added O stay bonded: as a molecule at 0, a superoxide at −1 and a peroxide at −2. Unlike other even forms, the molecule was relaxed with spin, as a triplet, and has to keep at least 1.4 of its spin of 2 on its own atoms. Two separate added O may lie lower, and so may the charge −4, as two oxide ions. The first starts lay within about 3.5 Å of the chosen O, and were followed wherever they relaxed to. No dispersion correction was added, which would lower a molecule's energy in the film. Its turning and rattling are treated as harmonic vibrations, which is crude in a wide void. A formation energy has the Fermi level at the same method's conduction edge, counts O from ½O₂ at rest, and has Kumagai and Oba's correction for a charge's images. A level (q/q′) is the Fermi level at which those charges' lowest forms tie. Unless they say otherwise, levels are counted from the same method's conduction edge in the perfect cell, with its atoms at rest, so a positive one is in the band. The valence edge is that cell's highest filled level, and a level under it means that the holes would rather be in the band. Two charges' forms may lie at different places, and what is calculated from both then includes the energy of that move. A site that has no such form, as one that traps nothing, has no value. At 30 sites of ten such defects in three compositions, r²SCAN's search was repeated with up to twice the starts and other random shakes. Of their 55 forms, 51 kept their energy within 0.05 eV. The other four differed by 0.3 to 0.5 eV (20 to 35% of r²SCAN's mean gap), two each way, so a search can miss a lower form. In cells four times as large, relaxed again in r²SCAN at the lower cutoff and with no new search, 55 formation energies moved by 0.13 eV, and 39 levels by 0.12 (root mean squares; both about 9% of that gap). Those of charged added O, of two holes and of two trapped electrons moved by up to 0.5. At the same structures, 16 r²SCAN levels differed in VASP by 0.04 eV, and 47 formation energies by 0.08 (root mean squares; 3 and 6% of that gap). From each method's conduction edge, 27 two-electron levels of added O, and of N, F or Cl in an O's place, lay on average 0.60 eV higher in r²SCAN than in the RPA with G₀W₀'s edge, and 0.42 higher in HSE06 (20 and 14% of G₀W₀'s gap). DD-PBE0's and HISS's differed from the RPA's by 2 and 4% of it (root mean squares). No energy or level of this defect in an amorphous film was compared with a measurement, so those and their trends with composition are unchecked. We found no sound measured energy of a peroxide of In, Ga or Zn. In crystals, the enthalpies of making Li₂O₂, SrO₂ and BaO₂ from their metals' oxides and O₂ were compared with measured ones, at 298 K and with r²SCAN's harmonic modes. HSE06's were too high by 0.29 eV for each added O (a root mean square; 49% of their size), which misses our bar of 0.2 eV, DD-PBE0's by 49%, HISS's by 41% and r²SCAN's by 27%. HSE06's changes between metals were off by 17% of the measured changes, within our bar of 50%. HSE06's gap of amorphous InGaZnO₄ is 21% under measured ones, and DD-PBE0's and HISS's are 8 to 9% over."], "members": [{"member": "cell 1, site 111", "r²SCAN": -0.01, "HSE06": -0.11, "DD-PBE0": -0.45, "HISS": -0.48, "HSE06, relaxed": -0.14}, {"member": "cell 2, site 113", "r²SCAN": -0.06, "HSE06": -0.16, "DD-PBE0": -0.5, "HISS": -0.6, "HSE06, relaxed": -0.2}, {"member": "cell 3, site 85", "r²SCAN": 0.08, "HSE06": 0.01, "DD-PBE0": -0.33, "HISS": -0.4, "HSE06, relaxed": -0.02}, {"member": "cell 4, site 103", "r²SCAN": 0.08, "HSE06": 0.0, "DD-PBE0": -0.34, "HISS": -0.37, "HSE06, relaxed": -0.05}, {"member": "cell 5, site 159", "note": "Its defect led to a lower form of the cell. Its charges' forms lie 7.2 Å apart.", "r²SCAN": -0.34, "HSE06": -0.54, "DD-PBE0": -0.88, "HISS": -0.98, "HSE06, relaxed": -0.56}, {"member": "cell 6, site 88", "note": "Its charges' forms lie 5.6 Å apart.", "r²SCAN": -0.17, "HSE06": -0.39, "DD-PBE0": -0.75, "HISS": -0.94, "HSE06, relaxed": -0.43}, {"member": "cell 7, site 97", "note": "One of its forms is shallow in r²SCAN.", "r²SCAN": -0.15, "HSE06": -0.34, "DD-PBE0": -0.69, "HISS": -0.84, "HSE06, relaxed": -0.38}, {"member": "cell 8, site 92", "note": "Its charges' forms lie 3.1 Å apart.", "r²SCAN": 0.01, "HSE06": -0.12, "DD-PBE0": -0.46, "HISS": -0.55, "HSE06, relaxed": -0.15}], "agreement": {"margin": 0.05, "all methods": {"on_each_member's_sign": {"agree": 4, "disagree": 2, "too_close_to_tell": 2}, "on_each_pair's_order": {"agree": 22, "disagree": 0, "too_close_to_tell": 6}}, "HSE06 against r²SCAN": {"on_each_member's_sign": {"agree": 4, "disagree": 0, "too_close_to_tell": 4}, "on_each_pair's_order": {"agree": 23, "disagree": 0, "too_close_to_tell": 5}, "mean_difference": -0.136, "mean_absolute_difference_as_percent_of_the_mean_size": 121.1, "mean_absolute_difference_in_changes_between_members_as_percent_of_their_mean_size": 41.3}, "DD-PBE0 against r²SCAN": {"on_each_member's_sign": {"agree": 4, "disagree": 2, "too_close_to_tell": 2}, "on_each_pair's_order": {"agree": 23, "disagree": 0, "too_close_to_tell": 5}, "mean_difference": -0.48, "mean_absolute_difference_as_percent_of_the_mean_size": 426.7, "mean_absolute_difference_in_changes_between_members_as_percent_of_their_mean_size": 44.9}, "HISS against r²SCAN": {"on_each_member's_sign": {"agree": 4, "disagree": 2, "too_close_to_tell": 2}, "on_each_pair's_order": {"agree": 22, "disagree": 0, "too_close_to_tell": 6}, "mean_difference": -0.575, "mean_absolute_difference_as_percent_of_the_mean_size": 511.1, "mean_absolute_difference_in_changes_between_members_as_percent_of_their_mean_size": 81.4}, "HSE06, relaxed against r²SCAN": {"on_each_member's_sign": {"agree": 4, "disagree": 0, "too_close_to_tell": 4}, "on_each_pair's_order": {"agree": 23, "disagree": 0, "too_close_to_tell": 5}, "mean_difference": -0.171, "mean_absolute_difference_as_percent_of_the_mean_size": 152.2, "mean_absolute_difference_in_changes_between_members_as_percent_of_their_mean_size": 40.5}}}, {"quantity": "the level (0/−1) from the conduction edge, in eV", "methods_and_checks": ["Plane-wave PAW DFT in our DFT code, in periodic amorphous cells of about 72 metal atoms that a learned potential quenched and r²SCAN relaxed. r²SCAN found the structures, and the hybrids are single points there. DD-PBE0 has 1/ε∞ of exact exchange, and HISS is a double range-separated hybrid. Each site is an O that was chosen beside its cell's widest void. \"HSE06, relaxed\" is no single point, but has each structure converged again in HSE06. At each charge DFT relaxed starting structures about the site. Where a first round of those gave a form of the wanted sort, with an even number of electrons, a learned potential proposed more. The lowest form of that sort was taken, which needn't be the lowest in the cell. Where hops were searched, it then settled, step by step, into any lower minimum that it reaches with its charge kept, either over less than 0.2 eV or, if that minimum is no hop away, by a way no higher than its lowest hop. The film wasn't annealed about it. The two added O stay bonded: as a molecule at 0, a superoxide at −1 and a peroxide at −2. Unlike other even forms, the molecule was relaxed with spin, as a triplet, and has to keep at least 1.4 of its spin of 2 on its own atoms. Two separate added O may lie lower, and so may the charge −4, as two oxide ions. The first starts lay within about 3.5 Å of the chosen O, and were followed wherever they relaxed to. No dispersion correction was added, which would lower a molecule's energy in the film. Its turning and rattling are treated as harmonic vibrations, which is crude in a wide void. A formation energy has the Fermi level at the same method's conduction edge, counts O from ½O₂ at rest, and has Kumagai and Oba's correction for a charge's images. A level (q/q′) is the Fermi level at which those charges' lowest forms tie. Unless they say otherwise, levels are counted from the same method's conduction edge in the perfect cell, with its atoms at rest, so a positive one is in the band. The valence edge is that cell's highest filled level, and a level under it means that the holes would rather be in the band. Two charges' forms may lie at different places, and what is calculated from both then includes the energy of that move. A site that has no such form, as one that traps nothing, has no value. At 30 sites of ten such defects in three compositions, r²SCAN's search was repeated with up to twice the starts and other random shakes. Of their 55 forms, 51 kept their energy within 0.05 eV. The other four differed by 0.3 to 0.5 eV (20 to 35% of r²SCAN's mean gap), two each way, so a search can miss a lower form. In cells four times as large, relaxed again in r²SCAN at the lower cutoff and with no new search, 55 formation energies moved by 0.13 eV, and 39 levels by 0.12 (root mean squares; both about 9% of that gap). Those of charged added O, of two holes and of two trapped electrons moved by up to 0.5. At the same structures, 16 r²SCAN levels differed in VASP by 0.04 eV, and 47 formation energies by 0.08 (root mean squares; 3 and 6% of that gap). From each method's conduction edge, 27 two-electron levels of added O, and of N, F or Cl in an O's place, lay on average 0.60 eV higher in r²SCAN than in the RPA with G₀W₀'s edge, and 0.42 higher in HSE06 (20 and 14% of G₀W₀'s gap). DD-PBE0's and HISS's differed from the RPA's by 2 and 4% of it (root mean squares). No energy or level of this defect in an amorphous film was compared with a measurement, so those and their trends with composition are unchecked. We found no sound measured energy of a peroxide of In, Ga or Zn. In crystals, the enthalpies of making Li₂O₂, SrO₂ and BaO₂ from their metals' oxides and O₂ were compared with measured ones, at 298 K and with r²SCAN's harmonic modes. HSE06's were too high by 0.29 eV for each added O (a root mean square; 49% of their size), which misses our bar of 0.2 eV, DD-PBE0's by 49%, HISS's by 41% and r²SCAN's by 27%. HSE06's changes between metals were off by 17% of the measured changes, within our bar of 50%. HSE06's gap of amorphous InGaZnO₄ is 21% under measured ones, and DD-PBE0's and HISS's are 8 to 9% over."], "members": [{"member": "cell 1, site 111", "note": "One of its forms is shallow in r²SCAN.", "r²SCAN": -0.08, "HSE06": -0.28, "DD-PBE0": -0.62, "HISS": -0.72, "HSE06, relaxed": -0.32}, {"member": "cell 2, site 113", "r²SCAN": -0.28, "HSE06": -0.43, "DD-PBE0": -0.77, "HISS": -0.92, "HSE06, relaxed": -0.45}, {"member": "cell 3, site 85", "r²SCAN": 0.22, "HSE06": 0.19, "DD-PBE0": -0.16, "HISS": -0.2, "HSE06, relaxed": 0.14}, {"member": "cell 4, site 103", "note": "One of its forms is shallow in r²SCAN.", "r²SCAN": 0.1, "HSE06": -0.03, "DD-PBE0": -0.37, "HISS": -0.44, "HSE06, relaxed": -0.07}, {"member": "cell 5, site 159", "note": "Its defect led to a lower form of the cell. Its charges' forms lie 4.8 Å apart.", "r²SCAN": -0.28, "HSE06": -0.38, "DD-PBE0": -0.72, "HISS": -0.79, "HSE06, relaxed": -0.39}, {"member": "cell 6, site 88", "r²SCAN": -0.39, "HSE06": -0.68, "DD-PBE0": -1.03, "HISS": -1.29, "HSE06, relaxed": -0.72}, {"member": "cell 7, site 97", "r²SCAN": -0.28, "HSE06": -0.53, "DD-PBE0": -0.87, "HISS": -1.07, "HSE06, relaxed": -0.58}, {"member": "cell 8, site 92", "note": "One of its forms is shallow in r²SCAN.", "r²SCAN": -0.16, "HSE06": -0.38, "DD-PBE0": -0.73, "HISS": -0.86, "HSE06, relaxed": -0.4}], "agreement": {"margin": 0.05, "all methods": {"on_each_member's_sign": {"agree": 6, "disagree": 2}, "on_each_pair's_order": {"agree": 23, "disagree": 1, "too_close_to_tell": 4}}, "HSE06 against r²SCAN": {"on_each_member's_sign": {"agree": 7, "disagree": 0, "too_close_to_tell": 1}, "on_each_pair's_order": {"agree": 23, "disagree": 0, "too_close_to_tell": 5}, "mean_difference": -0.171, "mean_absolute_difference_as_percent_of_the_mean_size": 76.5, "mean_absolute_difference_in_changes_between_members_as_percent_of_their_mean_size": 41.9}, "DD-PBE0 against r²SCAN": {"on_each_member's_sign": {"agree": 6, "disagree": 2}, "on_each_pair's_order": {"agree": 23, "disagree": 0, "too_close_to_tell": 5}, "mean_difference": -0.515, "mean_absolute_difference_as_percent_of_the_mean_size": 230.2, "mean_absolute_difference_in_changes_between_members_as_percent_of_their_mean_size": 42.4}, "HISS against r²SCAN": {"on_each_member's_sign": {"agree": 6, "disagree": 2}, "on_each_pair's_order": {"agree": 24, "disagree": 1, "too_close_to_tell": 3}, "mean_difference": -0.643, "mean_absolute_difference_as_percent_of_the_mean_size": 287.2, "mean_absolute_difference_in_changes_between_members_as_percent_of_their_mean_size": 76.1}, "HSE06, relaxed against r²SCAN": {"on_each_member's_sign": {"agree": 7, "disagree": 1}, "on_each_pair's_order": {"agree": 23, "disagree": 0, "too_close_to_tell": 5}, "mean_difference": -0.205, "mean_absolute_difference_as_percent_of_the_mean_size": 91.6, "mean_absolute_difference_in_changes_between_members_as_percent_of_their_mean_size": 43.3}}}, {"quantity": "the level (−1/−2) from the conduction edge, in eV", "methods_and_checks": ["Plane-wave PAW DFT in our DFT code, in periodic amorphous cells of about 72 metal atoms that a learned potential quenched and r²SCAN relaxed. r²SCAN found the structures, and the hybrids are single points there. DD-PBE0 has 1/ε∞ of exact exchange, and HISS is a double range-separated hybrid. Each site is an O that was chosen beside its cell's widest void. \"HSE06, relaxed\" is no single point, but has each structure converged again in HSE06. At each charge DFT relaxed starting structures about the site. Where a first round of those gave a form of the wanted sort, with an even number of electrons, a learned potential proposed more. The lowest form of that sort was taken, which needn't be the lowest in the cell. Where hops were searched, it then settled, step by step, into any lower minimum that it reaches with its charge kept, either over less than 0.2 eV or, if that minimum is no hop away, by a way no higher than its lowest hop. The film wasn't annealed about it. The two added O stay bonded: as a molecule at 0, a superoxide at −1 and a peroxide at −2. Unlike other even forms, the molecule was relaxed with spin, as a triplet, and has to keep at least 1.4 of its spin of 2 on its own atoms. Two separate added O may lie lower, and so may the charge −4, as two oxide ions. The first starts lay within about 3.5 Å of the chosen O, and were followed wherever they relaxed to. No dispersion correction was added, which would lower a molecule's energy in the film. Its turning and rattling are treated as harmonic vibrations, which is crude in a wide void. A formation energy has the Fermi level at the same method's conduction edge, counts O from ½O₂ at rest, and has Kumagai and Oba's correction for a charge's images. A level (q/q′) is the Fermi level at which those charges' lowest forms tie. Unless they say otherwise, levels are counted from the same method's conduction edge in the perfect cell, with its atoms at rest, so a positive one is in the band. The valence edge is that cell's highest filled level, and a level under it means that the holes would rather be in the band. Two charges' forms may lie at different places, and what is calculated from both then includes the energy of that move. A site that has no such form, as one that traps nothing, has no value. At 30 sites of ten such defects in three compositions, r²SCAN's search was repeated with up to twice the starts and other random shakes. Of their 55 forms, 51 kept their energy within 0.05 eV. The other four differed by 0.3 to 0.5 eV (20 to 35% of r²SCAN's mean gap), two each way, so a search can miss a lower form. In cells four times as large, relaxed again in r²SCAN at the lower cutoff and with no new search, 55 formation energies moved by 0.13 eV, and 39 levels by 0.12 (root mean squares; both about 9% of that gap). Those of charged added O, of two holes and of two trapped electrons moved by up to 0.5. At the same structures, 16 r²SCAN levels differed in VASP by 0.04 eV, and 47 formation energies by 0.08 (root mean squares; 3 and 6% of that gap). From each method's conduction edge, 27 two-electron levels of added O, and of N, F or Cl in an O's place, lay on average 0.60 eV higher in r²SCAN than in the RPA with G₀W₀'s edge, and 0.42 higher in HSE06 (20 and 14% of G₀W₀'s gap). DD-PBE0's and HISS's differed from the RPA's by 2 and 4% of it (root mean squares). No energy or level of this defect in an amorphous film was compared with a measurement, so those and their trends with composition are unchecked. We found no sound measured energy of a peroxide of In, Ga or Zn. In crystals, the enthalpies of making Li₂O₂, SrO₂ and BaO₂ from their metals' oxides and O₂ were compared with measured ones, at 298 K and with r²SCAN's harmonic modes. HSE06's were too high by 0.29 eV for each added O (a root mean square; 49% of their size), which misses our bar of 0.2 eV, DD-PBE0's by 49%, HISS's by 41% and r²SCAN's by 27%. HSE06's changes between metals were off by 17% of the measured changes, within our bar of 50%. HSE06's gap of amorphous InGaZnO₄ is 21% under measured ones, and DD-PBE0's and HISS's are 8 to 9% over."], "members": [{"member": "cell 1, site 111", "note": "One of its forms is shallow in r²SCAN.", "r²SCAN": 0.06, "HSE06": 0.06, "DD-PBE0": -0.28, "HISS": -0.23, "HSE06, relaxed": 0.03}, {"member": "cell 2, site 113", "r²SCAN": 0.17, "HSE06": 0.11, "DD-PBE0": -0.23, "HISS": -0.28, "HSE06, relaxed": 0.05}, {"member": "cell 3, site 85", "r²SCAN": -0.05, "HSE06": -0.17, "DD-PBE0": -0.51, "HISS": -0.59, "HSE06, relaxed": -0.19}, {"member": "cell 4, site 103", "note": "One of its forms is shallow in r²SCAN.", "r²SCAN": 0.07, "HSE06": 0.03, "DD-PBE0": -0.31, "HISS": -0.29, "HSE06, relaxed": -0.03}, {"member": "cell 5, site 159", "note": "Its defect led to a lower form of the cell. Its charges' forms lie 5.2 Å apart.", "r²SCAN": -0.39, "HSE06": -0.71, "DD-PBE0": -1.04, "HISS": -1.17, "HSE06, relaxed": -0.74}, {"member": "cell 6, site 88", "note": "Its charges' forms lie 6.4 Å apart.", "r²SCAN": 0.04, "HSE06": -0.11, "DD-PBE0": -0.46, "HISS": -0.59, "HSE06, relaxed": -0.14}, {"member": "cell 7, site 97", "note": "One of its forms is shallow in r²SCAN.", "r²SCAN": -0.02, "HSE06": -0.16, "DD-PBE0": -0.5, "HISS": -0.62, "HSE06, relaxed": -0.19}, {"member": "cell 8, site 92", "note": "Its charges' forms lie 3.1 Å apart. One of its forms is shallow in r²SCAN.", "r²SCAN": 0.19, "HSE06": 0.14, "DD-PBE0": -0.2, "HISS": -0.24, "HSE06, relaxed": 0.11}], "agreement": {"margin": 0.05, "all methods": {"on_each_member's_sign": {"agree": 1, "disagree": 4, "too_close_to_tell": 3}, "on_each_pair's_order": {"agree": 17, "disagree": 0, "too_close_to_tell": 11}}, "HSE06 against r²SCAN": {"on_each_member's_sign": {"agree": 4, "disagree": 0, "too_close_to_tell": 4}, "on_each_pair's_order": {"agree": 21, "disagree": 0, "too_close_to_tell": 7}, "mean_difference": -0.11, "mean_absolute_difference_as_percent_of_the_mean_size": 88.9, "mean_absolute_difference_in_changes_between_members_as_percent_of_their_mean_size": 57.2}, "DD-PBE0 against r²SCAN": {"on_each_member's_sign": {"agree": 1, "disagree": 4, "too_close_to_tell": 3}, "on_each_pair's_order": {"agree": 20, "disagree": 0, "too_close_to_tell": 8}, "mean_difference": -0.45, "mean_absolute_difference_as_percent_of_the_mean_size": 363.6, "mean_absolute_difference_in_changes_between_members_as_percent_of_their_mean_size": 56.9}, "HISS against r²SCAN": {"on_each_member's_sign": {"agree": 1, "disagree": 4, "too_close_to_tell": 3}, "on_each_pair's_order": {"agree": 17, "disagree": 0, "too_close_to_tell": 11}, "mean_difference": -0.51, "mean_absolute_difference_as_percent_of_the_mean_size": 412.1, "mean_absolute_difference_in_changes_between_members_as_percent_of_their_mean_size": 98.7}, "HSE06, relaxed against r²SCAN": {"on_each_member's_sign": {"agree": 2, "disagree": 0, "too_close_to_tell": 6}, "on_each_pair's_order": {"agree": 20, "disagree": 0, "too_close_to_tell": 8}, "mean_difference": -0.146, "mean_absolute_difference_as_percent_of_the_mean_size": 118.2, "mean_absolute_difference_in_changes_between_members_as_percent_of_their_mean_size": 54.5}}}, {"quantity": "the correlation energy U, which is the second electron's level less the first's, in eV", "methods_and_checks": ["Plane-wave PAW DFT in our DFT code, in periodic amorphous cells of about 72 metal atoms that a learned potential quenched and r²SCAN relaxed. r²SCAN found the structures, and the hybrids are single points there. DD-PBE0 has 1/ε∞ of exact exchange, and HISS is a double range-separated hybrid. Each site is an O that was chosen beside its cell's widest void. \"HSE06, relaxed\" is no single point, but has each structure converged again in HSE06. At each charge DFT relaxed starting structures about the site. Where a first round of those gave a form of the wanted sort, with an even number of electrons, a learned potential proposed more. The lowest form of that sort was taken, which needn't be the lowest in the cell. Where hops were searched, it then settled, step by step, into any lower minimum that it reaches with its charge kept, either over less than 0.2 eV or, if that minimum is no hop away, by a way no higher than its lowest hop. The film wasn't annealed about it. The two added O stay bonded: as a molecule at 0, a superoxide at −1 and a peroxide at −2. Unlike other even forms, the molecule was relaxed with spin, as a triplet, and has to keep at least 1.4 of its spin of 2 on its own atoms. Two separate added O may lie lower, and so may the charge −4, as two oxide ions. The first starts lay within about 3.5 Å of the chosen O, and were followed wherever they relaxed to. No dispersion correction was added, which would lower a molecule's energy in the film. Its turning and rattling are treated as harmonic vibrations, which is crude in a wide void. A formation energy has the Fermi level at the same method's conduction edge, counts O from ½O₂ at rest, and has Kumagai and Oba's correction for a charge's images. A level (q/q′) is the Fermi level at which those charges' lowest forms tie. Unless they say otherwise, levels are counted from the same method's conduction edge in the perfect cell, with its atoms at rest, so a positive one is in the band. The valence edge is that cell's highest filled level, and a level under it means that the holes would rather be in the band. Two charges' forms may lie at different places, and what is calculated from both then includes the energy of that move. A site that has no such form, as one that traps nothing, has no value. At 30 sites of ten such defects in three compositions, r²SCAN's search was repeated with up to twice the starts and other random shakes. Of their 55 forms, 51 kept their energy within 0.05 eV. The other four differed by 0.3 to 0.5 eV (20 to 35% of r²SCAN's mean gap), two each way, so a search can miss a lower form. In cells four times as large, relaxed again in r²SCAN at the lower cutoff and with no new search, 55 formation energies moved by 0.13 eV, and 39 levels by 0.12 (root mean squares; both about 9% of that gap). Those of charged added O, of two holes and of two trapped electrons moved by up to 0.5. At the same structures, 16 r²SCAN levels differed in VASP by 0.04 eV, and 47 formation energies by 0.08 (root mean squares; 3 and 6% of that gap). From each method's conduction edge, 27 two-electron levels of added O, and of N, F or Cl in an O's place, lay on average 0.60 eV higher in r²SCAN than in the RPA with G₀W₀'s edge, and 0.42 higher in HSE06 (20 and 14% of G₀W₀'s gap). DD-PBE0's and HISS's differed from the RPA's by 2 and 4% of it (root mean squares). No energy or level of this defect in an amorphous film was compared with a measurement, so those and their trends with composition are unchecked. We found no sound measured energy of a peroxide of In, Ga or Zn. In crystals, the enthalpies of making Li₂O₂, SrO₂ and BaO₂ from their metals' oxides and O₂ were compared with measured ones, at 298 K and with r²SCAN's harmonic modes. HSE06's were too high by 0.29 eV for each added O (a root mean square; 49% of their size), which misses our bar of 0.2 eV, DD-PBE0's by 49%, HISS's by 41% and r²SCAN's by 27%. HSE06's changes between metals were off by 17% of the measured changes, within our bar of 50%. HSE06's gap of amorphous InGaZnO₄ is 21% under measured ones, and DD-PBE0's and HISS's are 8 to 9% over."], "members": [{"member": "cell 1, site 111", "note": "One of its forms is shallow in r²SCAN.", "r²SCAN": 0.14, "HSE06": 0.34, "DD-PBE0": 0.34, "HISS": 0.49, "HSE06, relaxed": 0.35}, {"member": "cell 2, site 113", "r²SCAN": 0.46, "HSE06": 0.54, "DD-PBE0": 0.54, "HISS": 0.63, "HSE06, relaxed": 0.51}, {"member": "cell 3, site 85", "r²SCAN": -0.27, "HSE06": -0.36, "DD-PBE0": -0.35, "HISS": -0.39, "HSE06, relaxed": -0.34}, {"member": "cell 4, site 103", "note": "One of its forms is shallow in r²SCAN.", "r²SCAN": -0.03, "HSE06": 0.06, "DD-PBE0": 0.06, "HISS": 0.14, "HSE06, relaxed": 0.04}, {"member": "cell 5, site 159", "note": "Its defect led to a lower form of the cell. Its charges' forms lie up to 7.2 Å apart.", "r²SCAN": -0.11, "HSE06": -0.34, "DD-PBE0": -0.32, "HISS": -0.39, "HSE06, relaxed": -0.34}, {"member": "cell 6, site 88", "note": "Its charges' forms lie up to 6.4 Å apart.", "r²SCAN": 0.43, "HSE06": 0.56, "DD-PBE0": 0.57, "HISS": 0.69, "HSE06, relaxed": 0.58}, {"member": "cell 7, site 97", "note": "One of its forms is shallow in r²SCAN.", "r²SCAN": 0.26, "HSE06": 0.37, "DD-PBE0": 0.37, "HISS": 0.45, "HSE06, relaxed": 0.39}, {"member": "cell 8, site 92", "note": "Its charges' forms lie up to 3.1 Å apart. One of its forms is shallow in r²SCAN.", "r²SCAN": 0.35, "HSE06": 0.52, "DD-PBE0": 0.53, "HISS": 0.62, "HSE06, relaxed": 0.51}], "agreement": {"margin": 0.05, "all methods": {"on_each_member's_sign": {"agree": 7, "disagree": 0, "too_close_to_tell": 1}, "on_each_pair's_order": {"agree": 23, "disagree": 0, "too_close_to_tell": 5}}, "HSE06 against r²SCAN": {"on_each_member's_sign": {"agree": 7, "disagree": 0, "too_close_to_tell": 1}, "on_each_pair's_order": {"agree": 23, "disagree": 0, "too_close_to_tell": 5}, "mean_difference": 0.0575, "mean_absolute_difference_as_percent_of_the_mean_size": 53.7, "mean_absolute_difference_in_changes_between_members_as_percent_of_their_mean_size": 49.4}, "DD-PBE0 against r²SCAN": {"on_each_member's_sign": {"agree": 7, "disagree": 0, "too_close_to_tell": 1}, "on_each_pair's_order": {"agree": 23, "disagree": 0, "too_close_to_tell": 5}, "mean_difference": 0.0638, "mean_absolute_difference_as_percent_of_the_mean_size": 53.2, "mean_absolute_difference_in_changes_between_members_as_percent_of_their_mean_size": 48.2}, "HISS against r²SCAN": {"on_each_member's_sign": {"agree": 7, "disagree": 0, "too_close_to_tell": 1}, "on_each_pair's_order": {"agree": 24, "disagree": 0, "too_close_to_tell": 4}, "mean_difference": 0.126, "mean_absolute_difference_as_percent_of_the_mean_size": 88.3, "mean_absolute_difference_in_changes_between_members_as_percent_of_their_mean_size": 73.3}, "HSE06, relaxed against r²SCAN": {"on_each_member's_sign": {"agree": 7, "disagree": 0, "too_close_to_tell": 1}, "on_each_pair's_order": {"agree": 24, "disagree": 0, "too_close_to_tell": 4}, "mean_difference": 0.0587, "mean_absolute_difference_as_percent_of_the_mean_size": 52.2, "mean_absolute_difference_in_changes_between_members_as_percent_of_their_mean_size": 50.6}}}, {"quantity": "the formation energy at charge 0, in eV", "methods_and_checks": ["Plane-wave PAW DFT in our DFT code, in periodic amorphous cells of about 72 metal atoms that a learned potential quenched and r²SCAN relaxed. r²SCAN found the structures, and the hybrids are single points there. DD-PBE0 has 1/ε∞ of exact exchange, and HISS is a double range-separated hybrid. Each site is an O that was chosen beside its cell's widest void. \"HSE06, relaxed\" is no single point, but has each structure converged again in HSE06. At each charge DFT relaxed starting structures about the site. Where a first round of those gave a form of the wanted sort, with an even number of electrons, a learned potential proposed more. The lowest form of that sort was taken, which needn't be the lowest in the cell. Where hops were searched, it then settled, step by step, into any lower minimum that it reaches with its charge kept, either over less than 0.2 eV or, if that minimum is no hop away, by a way no higher than its lowest hop. The film wasn't annealed about it. The two added O stay bonded: as a molecule at 0, a superoxide at −1 and a peroxide at −2. Unlike other even forms, the molecule was relaxed with spin, as a triplet, and has to keep at least 1.4 of its spin of 2 on its own atoms. Two separate added O may lie lower, and so may the charge −4, as two oxide ions. The first starts lay within about 3.5 Å of the chosen O, and were followed wherever they relaxed to. No dispersion correction was added, which would lower a molecule's energy in the film. Its turning and rattling are treated as harmonic vibrations, which is crude in a wide void. A formation energy has the Fermi level at the same method's conduction edge, counts O from ½O₂ at rest, and has Kumagai and Oba's correction for a charge's images. A level (q/q′) is the Fermi level at which those charges' lowest forms tie. Unless they say otherwise, levels are counted from the same method's conduction edge in the perfect cell, with its atoms at rest, so a positive one is in the band. The valence edge is that cell's highest filled level, and a level under it means that the holes would rather be in the band. Two charges' forms may lie at different places, and what is calculated from both then includes the energy of that move. A site that has no such form, as one that traps nothing, has no value. At 30 sites of ten such defects in three compositions, r²SCAN's search was repeated with up to twice the starts and other random shakes. Of their 55 forms, 51 kept their energy within 0.05 eV. The other four differed by 0.3 to 0.5 eV (20 to 35% of r²SCAN's mean gap), two each way, so a search can miss a lower form. In cells four times as large, relaxed again in r²SCAN at the lower cutoff and with no new search, 55 formation energies moved by 0.13 eV, and 39 levels by 0.12 (root mean squares; both about 9% of that gap). Those of charged added O, of two holes and of two trapped electrons moved by up to 0.5. At the same structures, 16 r²SCAN levels differed in VASP by 0.04 eV, and 47 formation energies by 0.08 (root mean squares; 3 and 6% of that gap). From each method's conduction edge, 27 two-electron levels of added O, and of N, F or Cl in an O's place, lay on average 0.60 eV higher in r²SCAN than in the RPA with G₀W₀'s edge, and 0.42 higher in HSE06 (20 and 14% of G₀W₀'s gap). DD-PBE0's and HISS's differed from the RPA's by 2 and 4% of it (root mean squares). No energy or level of this defect in an amorphous film was compared with a measurement, so those and their trends with composition are unchecked. We found no sound measured energy of a peroxide of In, Ga or Zn. In crystals, the enthalpies of making Li₂O₂, SrO₂ and BaO₂ from their metals' oxides and O₂ were compared with measured ones, at 298 K and with r²SCAN's harmonic modes. HSE06's were too high by 0.29 eV for each added O (a root mean square; 49% of their size), which misses our bar of 0.2 eV, DD-PBE0's by 49%, HISS's by 41% and r²SCAN's by 27%. HSE06's changes between metals were off by 17% of the measured changes, within our bar of 50%. HSE06's gap of amorphous InGaZnO₄ is 21% under measured ones, and DD-PBE0's and HISS's are 8 to 9% over."], "members": [{"member": "cell 1, site 111", "r²SCAN": 0.34, "HSE06": 0.75, "DD-PBE0": 0.74, "HISS": 0.66, "HSE06, relaxed": 0.75}, {"member": "cell 2, site 113", "r²SCAN": 0.01, "HSE06": 0.39, "DD-PBE0": 0.38, "HISS": 0.32, "HSE06, relaxed": 0.37}, {"member": "cell 3, site 85", "r²SCAN": 0.51, "HSE06": 0.9, "DD-PBE0": 0.88, "HISS": 0.79, "HSE06, relaxed": 0.89}, {"member": "cell 4, site 103", "r²SCAN": 0.44, "HSE06": 0.79, "DD-PBE0": 0.78, "HISS": 0.65, "HSE06, relaxed": 0.79}, {"member": "cell 5, site 159", "note": "Its defect led to a lower form of the cell.", "r²SCAN": 0.78, "HSE06": 1.23, "DD-PBE0": 1.21, "HISS": 1.14, "HSE06, relaxed": 1.21}, {"member": "cell 6, site 88", "r²SCAN": 0.6, "HSE06": 1.09, "DD-PBE0": 1.08, "HISS": 1.08, "HSE06, relaxed": 1.08}, {"member": "cell 7, site 97", "r²SCAN": 0.72, "HSE06": 1.24, "DD-PBE0": 1.22, "HISS": 1.18, "HSE06, relaxed": 1.23}, {"member": "cell 8, site 92", "r²SCAN": 0.82, "HSE06": 1.27, "DD-PBE0": 1.25, "HISS": 1.13, "HSE06, relaxed": 1.25}], "agreement": {"margin": 0.05, "all methods": {"on_each_member's_sign": {"agree": 7, "disagree": 0, "too_close_to_tell": 1}, "on_each_pair's_order": {"agree": 23, "disagree": 0, "too_close_to_tell": 5}}, "HSE06 against r²SCAN": {"on_each_member's_sign": {"agree": 7, "disagree": 0, "too_close_to_tell": 1}, "on_each_pair's_order": {"agree": 24, "disagree": 0, "too_close_to_tell": 4}, "mean_difference": 0.43, "mean_absolute_difference_as_percent_of_the_mean_size": 81.5, "mean_absolute_difference_in_changes_between_members_as_percent_of_their_mean_size": 22.3}, "DD-PBE0 against r²SCAN": {"on_each_member's_sign": {"agree": 7, "disagree": 0, "too_close_to_tell": 1}, "on_each_pair's_order": {"agree": 24, "disagree": 0, "too_close_to_tell": 4}, "mean_difference": 0.415, "mean_absolute_difference_as_percent_of_the_mean_size": 78.7, "mean_absolute_difference_in_changes_between_members_as_percent_of_their_mean_size": 21.4}, "HISS against r²SCAN": {"on_each_member's_sign": {"agree": 7, "disagree": 0, "too_close_to_tell": 1}, "on_each_pair's_order": {"agree": 23, "disagree": 0, "too_close_to_tell": 5}, "mean_difference": 0.341, "mean_absolute_difference_as_percent_of_the_mean_size": 64.7, "mean_absolute_difference_in_changes_between_members_as_percent_of_their_mean_size": 33.5}, "HSE06, relaxed against r²SCAN": {"on_each_member's_sign": {"agree": 7, "disagree": 0, "too_close_to_tell": 1}, "on_each_pair's_order": {"agree": 24, "disagree": 0, "too_close_to_tell": 4}, "mean_difference": 0.419, "mean_absolute_difference_as_percent_of_the_mean_size": 79.4, "mean_absolute_difference_in_changes_between_members_as_percent_of_their_mean_size": 21.5}}}, {"quantity": "the formation energy at charge −1, in eV", "methods_and_checks": ["Plane-wave PAW DFT in our DFT code, in periodic amorphous cells of about 72 metal atoms that a learned potential quenched and r²SCAN relaxed. r²SCAN found the structures, and the hybrids are single points there. DD-PBE0 has 1/ε∞ of exact exchange, and HISS is a double range-separated hybrid. Each site is an O that was chosen beside its cell's widest void. \"HSE06, relaxed\" is no single point, but has each structure converged again in HSE06. At each charge DFT relaxed starting structures about the site. Where a first round of those gave a form of the wanted sort, with an even number of electrons, a learned potential proposed more. The lowest form of that sort was taken, which needn't be the lowest in the cell. Where hops were searched, it then settled, step by step, into any lower minimum that it reaches with its charge kept, either over less than 0.2 eV or, if that minimum is no hop away, by a way no higher than its lowest hop. The film wasn't annealed about it. The two added O stay bonded: as a molecule at 0, a superoxide at −1 and a peroxide at −2. Unlike other even forms, the molecule was relaxed with spin, as a triplet, and has to keep at least 1.4 of its spin of 2 on its own atoms. Two separate added O may lie lower, and so may the charge −4, as two oxide ions. The first starts lay within about 3.5 Å of the chosen O, and were followed wherever they relaxed to. No dispersion correction was added, which would lower a molecule's energy in the film. Its turning and rattling are treated as harmonic vibrations, which is crude in a wide void. A formation energy has the Fermi level at the same method's conduction edge, counts O from ½O₂ at rest, and has Kumagai and Oba's correction for a charge's images. A level (q/q′) is the Fermi level at which those charges' lowest forms tie. Unless they say otherwise, levels are counted from the same method's conduction edge in the perfect cell, with its atoms at rest, so a positive one is in the band. The valence edge is that cell's highest filled level, and a level under it means that the holes would rather be in the band. Two charges' forms may lie at different places, and what is calculated from both then includes the energy of that move. A site that has no such form, as one that traps nothing, has no value. At 30 sites of ten such defects in three compositions, r²SCAN's search was repeated with up to twice the starts and other random shakes. Of their 55 forms, 51 kept their energy within 0.05 eV. The other four differed by 0.3 to 0.5 eV (20 to 35% of r²SCAN's mean gap), two each way, so a search can miss a lower form. In cells four times as large, relaxed again in r²SCAN at the lower cutoff and with no new search, 55 formation energies moved by 0.13 eV, and 39 levels by 0.12 (root mean squares; both about 9% of that gap). Those of charged added O, of two holes and of two trapped electrons moved by up to 0.5. At the same structures, 16 r²SCAN levels differed in VASP by 0.04 eV, and 47 formation energies by 0.08 (root mean squares; 3 and 6% of that gap). From each method's conduction edge, 27 two-electron levels of added O, and of N, F or Cl in an O's place, lay on average 0.60 eV higher in r²SCAN than in the RPA with G₀W₀'s edge, and 0.42 higher in HSE06 (20 and 14% of G₀W₀'s gap). DD-PBE0's and HISS's differed from the RPA's by 2 and 4% of it (root mean squares). No energy or level of this defect in an amorphous film was compared with a measurement, so those and their trends with composition are unchecked. We found no sound measured energy of a peroxide of In, Ga or Zn. In crystals, the enthalpies of making Li₂O₂, SrO₂ and BaO₂ from their metals' oxides and O₂ were compared with measured ones, at 298 K and with r²SCAN's harmonic modes. HSE06's were too high by 0.29 eV for each added O (a root mean square; 49% of their size), which misses our bar of 0.2 eV, DD-PBE0's by 49%, HISS's by 41% and r²SCAN's by 27%. HSE06's changes between metals were off by 17% of the measured changes, within our bar of 50%. HSE06's gap of amorphous InGaZnO₄ is 21% under measured ones, and DD-PBE0's and HISS's are 8 to 9% over."], "members": [{"member": "cell 1, site 111", "note": "One of its forms is shallow in r²SCAN.", "r²SCAN": 0.26, "HSE06": 0.47, "DD-PBE0": 0.12, "HISS": -0.06, "HSE06, relaxed": 0.44}, {"member": "cell 2, site 113", "r²SCAN": -0.28, "HSE06": -0.04, "DD-PBE0": -0.4, "HISS": -0.59, "HSE06, relaxed": -0.09}, {"member": "cell 3, site 85", "r²SCAN": 0.72, "HSE06": 1.09, "DD-PBE0": 0.73, "HISS": 0.59, "HSE06, relaxed": 1.03}, {"member": "cell 4, site 103", "note": "One of its forms is shallow in r²SCAN.", "r²SCAN": 0.54, "HSE06": 0.77, "DD-PBE0": 0.41, "HISS": 0.21, "HSE06, relaxed": 0.72}, {"member": "cell 5, site 159", "note": "Its defect led to a lower form of the cell.", "r²SCAN": 0.5, "HSE06": 0.85, "DD-PBE0": 0.49, "HISS": 0.35, "HSE06, relaxed": 0.82}, {"member": "cell 6, site 88", "r²SCAN": 0.22, "HSE06": 0.42, "DD-PBE0": 0.05, "HISS": -0.21, "HSE06, relaxed": 0.36}, {"member": "cell 7, site 97", "r²SCAN": 0.44, "HSE06": 0.71, "DD-PBE0": 0.34, "HISS": 0.11, "HSE06, relaxed": 0.65}, {"member": "cell 8, site 92", "note": "One of its forms is shallow in r²SCAN.", "r²SCAN": 0.66, "HSE06": 0.88, "DD-PBE0": 0.52, "HISS": 0.28, "HSE06, relaxed": 0.84}], "agreement": {"margin": 0.05, "all methods": {"on_each_member's_sign": {"agree": 5, "disagree": 2, "too_close_to_tell": 1}, "on_each_pair's_order": {"agree": 25, "disagree": 1, "too_close_to_tell": 2}}, "HSE06 against r²SCAN": {"on_each_member's_sign": {"agree": 7, "disagree": 0, "too_close_to_tell": 1}, "on_each_pair's_order": {"agree": 25, "disagree": 0, "too_close_to_tell": 3}, "mean_difference": 0.261, "mean_absolute_difference_as_percent_of_the_mean_size": 57.7, "mean_absolute_difference_in_changes_between_members_as_percent_of_their_mean_size": 20.3}, "DD-PBE0 against r²SCAN": {"on_each_member's_sign": {"agree": 7, "disagree": 0, "too_close_to_tell": 1}, "on_each_pair's_order": {"agree": 25, "disagree": 0, "too_close_to_tell": 3}, "mean_difference": -0.1, "mean_absolute_difference_as_percent_of_the_mean_size": 22.7, "mean_absolute_difference_in_changes_between_members_as_percent_of_their_mean_size": 20.2}, "HISS against r²SCAN": {"on_each_member's_sign": {"agree": 6, "disagree": 2}, "on_each_pair's_order": {"agree": 25, "disagree": 1, "too_close_to_tell": 2}, "mean_difference": -0.297, "mean_absolute_difference_as_percent_of_the_mean_size": 65.7, "mean_absolute_difference_in_changes_between_members_as_percent_of_their_mean_size": 32.9}, "HSE06, relaxed against r²SCAN": {"on_each_member's_sign": {"agree": 8, "disagree": 0}, "on_each_pair's_order": {"agree": 25, "disagree": 0, "too_close_to_tell": 3}, "mean_difference": 0.214, "mean_absolute_difference_as_percent_of_the_mean_size": 47.2, "mean_absolute_difference_in_changes_between_members_as_percent_of_their_mean_size": 19.9}}}, {"quantity": "the formation energy at charge −2, in eV", "methods_and_checks": ["Plane-wave PAW DFT in our DFT code, in periodic amorphous cells of about 72 metal atoms that a learned potential quenched and r²SCAN relaxed. r²SCAN found the structures, and the hybrids are single points there. DD-PBE0 has 1/ε∞ of exact exchange, and HISS is a double range-separated hybrid. Each site is an O that was chosen beside its cell's widest void. \"HSE06, relaxed\" is no single point, but has each structure converged again in HSE06. At each charge DFT relaxed starting structures about the site. Where a first round of those gave a form of the wanted sort, with an even number of electrons, a learned potential proposed more. The lowest form of that sort was taken, which needn't be the lowest in the cell. Where hops were searched, it then settled, step by step, into any lower minimum that it reaches with its charge kept, either over less than 0.2 eV or, if that minimum is no hop away, by a way no higher than its lowest hop. The film wasn't annealed about it. The two added O stay bonded: as a molecule at 0, a superoxide at −1 and a peroxide at −2. Unlike other even forms, the molecule was relaxed with spin, as a triplet, and has to keep at least 1.4 of its spin of 2 on its own atoms. Two separate added O may lie lower, and so may the charge −4, as two oxide ions. The first starts lay within about 3.5 Å of the chosen O, and were followed wherever they relaxed to. No dispersion correction was added, which would lower a molecule's energy in the film. Its turning and rattling are treated as harmonic vibrations, which is crude in a wide void. A formation energy has the Fermi level at the same method's conduction edge, counts O from ½O₂ at rest, and has Kumagai and Oba's correction for a charge's images. A level (q/q′) is the Fermi level at which those charges' lowest forms tie. Unless they say otherwise, levels are counted from the same method's conduction edge in the perfect cell, with its atoms at rest, so a positive one is in the band. The valence edge is that cell's highest filled level, and a level under it means that the holes would rather be in the band. Two charges' forms may lie at different places, and what is calculated from both then includes the energy of that move. A site that has no such form, as one that traps nothing, has no value. At 30 sites of ten such defects in three compositions, r²SCAN's search was repeated with up to twice the starts and other random shakes. Of their 55 forms, 51 kept their energy within 0.05 eV. The other four differed by 0.3 to 0.5 eV (20 to 35% of r²SCAN's mean gap), two each way, so a search can miss a lower form. In cells four times as large, relaxed again in r²SCAN at the lower cutoff and with no new search, 55 formation energies moved by 0.13 eV, and 39 levels by 0.12 (root mean squares; both about 9% of that gap). Those of charged added O, of two holes and of two trapped electrons moved by up to 0.5. At the same structures, 16 r²SCAN levels differed in VASP by 0.04 eV, and 47 formation energies by 0.08 (root mean squares; 3 and 6% of that gap). From each method's conduction edge, 27 two-electron levels of added O, and of N, F or Cl in an O's place, lay on average 0.60 eV higher in r²SCAN than in the RPA with G₀W₀'s edge, and 0.42 higher in HSE06 (20 and 14% of G₀W₀'s gap). DD-PBE0's and HISS's differed from the RPA's by 2 and 4% of it (root mean squares). No energy or level of this defect in an amorphous film was compared with a measurement, so those and their trends with composition are unchecked. We found no sound measured energy of a peroxide of In, Ga or Zn. In crystals, the enthalpies of making Li₂O₂, SrO₂ and BaO₂ from their metals' oxides and O₂ were compared with measured ones, at 298 K and with r²SCAN's harmonic modes. HSE06's were too high by 0.29 eV for each added O (a root mean square; 49% of their size), which misses our bar of 0.2 eV, DD-PBE0's by 49%, HISS's by 41% and r²SCAN's by 27%. HSE06's changes between metals were off by 17% of the measured changes, within our bar of 50%. HSE06's gap of amorphous InGaZnO₄ is 21% under measured ones, and DD-PBE0's and HISS's are 8 to 9% over."], "members": [{"member": "cell 1, site 111", "r²SCAN": 0.31, "HSE06": 0.53, "DD-PBE0": -0.16, "HISS": -0.3, "HSE06, relaxed": 0.47}, {"member": "cell 2, site 113", "r²SCAN": -0.11, "HSE06": 0.06, "DD-PBE0": -0.63, "HISS": -0.88, "HSE06, relaxed": -0.03}, {"member": "cell 3, site 85", "r²SCAN": 0.67, "HSE06": 0.92, "DD-PBE0": 0.22, "HISS": -0.01, "HSE06, relaxed": 0.84}, {"member": "cell 4, site 103", "r²SCAN": 0.61, "HSE06": 0.8, "DD-PBE0": 0.1, "HISS": -0.09, "HSE06, relaxed": 0.69}, {"member": "cell 5, site 159", "note": "Its defect led to a lower form of the cell.", "r²SCAN": 0.1, "HSE06": 0.14, "DD-PBE0": -0.55, "HISS": -0.82, "HSE06, relaxed": 0.09}, {"member": "cell 6, site 88", "r²SCAN": 0.26, "HSE06": 0.3, "DD-PBE0": -0.41, "HISS": -0.8, "HSE06, relaxed": 0.22}, {"member": "cell 7, site 97", "note": "One of its forms is shallow in r²SCAN.", "r²SCAN": 0.42, "HSE06": 0.55, "DD-PBE0": -0.16, "HISS": -0.51, "HSE06, relaxed": 0.46}, {"member": "cell 8, site 92", "r²SCAN": 0.84, "HSE06": 1.02, "DD-PBE0": 0.32, "HISS": 0.04, "HSE06, relaxed": 0.95}], "agreement": {"margin": 0.05, "all methods": {"on_each_member's_sign": {"agree": 0, "disagree": 6, "too_close_to_tell": 2}, "on_each_pair's_order": {"agree": 24, "disagree": 1, "too_close_to_tell": 3}}, "HSE06 against r²SCAN": {"on_each_member's_sign": {"agree": 7, "disagree": 1}, "on_each_pair's_order": {"agree": 26, "disagree": 0, "too_close_to_tell": 2}, "mean_difference": 0.153, "mean_absolute_difference_as_percent_of_the_mean_size": 36.7, "mean_absolute_difference_in_changes_between_members_as_percent_of_their_mean_size": 24.0}, "DD-PBE0 against r²SCAN": {"on_each_member's_sign": {"agree": 4, "disagree": 4}, "on_each_pair's_order": {"agree": 26, "disagree": 0, "too_close_to_tell": 2}, "mean_difference": -0.546, "mean_absolute_difference_as_percent_of_the_mean_size": 131.6, "mean_absolute_difference_in_changes_between_members_as_percent_of_their_mean_size": 24.9}, "HISS against r²SCAN": {"on_each_member's_sign": {"agree": 1, "disagree": 5, "too_close_to_tell": 2}, "on_each_pair's_order": {"agree": 24, "disagree": 1, "too_close_to_tell": 3}, "mean_difference": -0.809, "mean_absolute_difference_as_percent_of_the_mean_size": 194.9, "mean_absolute_difference_in_changes_between_members_as_percent_of_their_mean_size": 47.7}, "HSE06, relaxed against r²SCAN": {"on_each_member's_sign": {"agree": 7, "disagree": 0, "too_close_to_tell": 1}, "on_each_pair's_order": {"agree": 26, "disagree": 0, "too_close_to_tell": 2}, "mean_difference": 0.0737, "mean_absolute_difference_as_percent_of_the_mean_size": 20.8, "mean_absolute_difference_in_changes_between_members_as_percent_of_their_mean_size": 23.7}}}]}